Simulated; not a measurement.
{"formula": "La2Pd2Cu3", "space_group": "C2/m", "property": "Bader charges", "method": {"name": "r²SCAN, with Bader's analysis of the density", "program": "our DFT code", "known_error": "In our tests on over 100 crystals, our DFT code's and VASP's mean charges of an element differed by 0.01 e in the median, and by about 0.3 e at most, in perchlorates, where our DFT code's match a calculation with all the electrons."}, "notes": ["Sites are numbered by element in the order of the structure's list, and are given only where an element's atoms differ by 0.05 e or more.", "A Bader charge is not an oxidation state: in a salt it's usually smaller, and in an alloy it also counts how the atoms share the space.", "Our own script averages the atoms' charges, and gives any maximum of the density on a bond between two like atoms of a non-metal or metalloid to those atoms.", "Electrons between the atoms, as in an electride, count as an atom's unless the density has a maximum there."], "structure": {"cell": {"a": 10.287, "b": 4.314, "c": 6.574, "beta": 104.93}, "sites": [["La", "4i", 0.3364, 0, 0.2723], ["Pd", "4i", 0.3859, 0, 0.809], ["Cu", "2a", 0, 0, 0], ["Cu", "4i", 0.0674, 0, 0.3791]], "relaxed_in": "r²SCAN", "starting_structure": "a calculated one from the Alexandria database"}, "values": {"mean_charges_e": {"La": 1.51, "Pd": -0.97, "Cu": -0.36}, "charges_of_unlike_sites_e": {"Cu1": -0.18, "Cu2": -0.46}, "mean_basin_volumes_Å3": {"La": 22.4, "Pd": 23.2, "Cu": 16.6}}, "ground_state": {"method": "r²SCAN", "program": "our DFT code", "energy_above_hull_meV_per_atom": 52, "magnetic_order": "none"}, "run_times": {"this_property": ["Our DFT code, r²SCAN single point with Bader charges (7 atoms, 672 k-points): 16 s on 16 vCPUs (AMD EPYC)."]}}